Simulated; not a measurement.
{"formula": "Cu2MgTiS4", "space_group": "I-42m", "property": "point defect", "of": {"defect": "Mg on Cu's site"}, "method": {"name": "HSE06 supercell at one k-point, with the atoms held where r²SCAN left them after a search in PBEsol, and corrected for its size", "program": "VASP 6.6.1, with our DFT code for the band gap and the permittivities, and pydefect 0.10.1 for the correction"}, "notes": ["Charges from +1 to −1 were calculated, in a supercell of 48 atoms whose images lie 10.1 Å apart. There, at one mean-value k-point, away from Γ, VASP relaxed nine defect structures with PBEsol, and then, with r²SCAN, the best at each charge that the defect held. A relaxation stops, often at its first step in the second functional, once it is predicted to gain under 4 meV more in the first or 8 meV in the second, and that gain is counted. One that runs out of steps may have up to 50 meV left. The size correction (after Kumagai and Oba) uses a static permittivity of 11.0 to 13.0 by axis.", "Only the nearest neighbours are listed, so longer bonds may be left out.", "The remaining notes are on the crystal's structure and ground state.", "r²SCAN puts Cu's and Ag's filled d levels too high, so such a compound's gap is typically 0.6 to 1.1 eV too narrow, and can close."], "caution": "Some of these results are doubtful; see the notes after them.", "structure": {"cell": {"a": 5.466, "c": 10.481}, "sites": [["Cu", "4d", 0, 0.5, 0.25], ["Mg", "2a", 0, 0, 0], ["Ti", "2b", 0, 0, 0.5], ["S", "8i", 0.2373, 0.2373, 0.3694]], "relaxed_in": "r²SCAN", "starting_structure": "a calculated one from the Alexandria database"}, "values": {"host_band_gap_eV": 1.95, "stable_charges": [1, 0], "further_charges_may_be_stable": true, "transition_levels": [{"charges": "+1/0", "above_valence_band_eV": 1.45, "below_conduction_band_eV": 0.49}]}, "ground_state": {"method": "r²SCAN", "program": "our DFT code", "energy_above_hull_meV_per_atom": 45, "magnetic_order": "none"}, "notes_on_the_results": {"notes": ["VASP then ran HSE06 on two of the defect's structures and on the perfect cell, with the atoms held. Those are the states that were stable in r²SCAN or might become so, and the hybrid hasn't tested any other charge. The valence-band top is the perfect cell's highest level, moved by r²SCAN's step from its k-point to the true top, and the gap of 1.9 eV is HSE06's by our DFT code.", "As the Fermi level rises through the gap, the defect's charge goes from +1 to 0. (+1/0) lies 1.45 eV above the valence-band top and 0.49 eV below the conduction-band bottom. No negative state was found to be stable in the gap.", "Counting from the valence-band top, the study from r²SCAN's energies, in the same gap, has (+1/0) at 1.68 eV.", "At a charge of +1, it has 4 S at 2.42 Å, where Cu had 4 S at 2.30 Å. At a charge of 0, with one unpaired electron and 88% of the atoms' spin on one Ti, it has 4 S at 2.41 Å, where Cu had 4 S at 2.30 Å.", "At a charge of 0, HSE06 leaves a force of 1.0 eV/Å, net of any in the perfect cell, on an atom, so that state might gain up to some tenths of an eV by relaxing.", "At a charge of −1 the extra electrons spread widely from each of the search's usual starting structures that settled in PBEsol, whose conduction band lies too low. So three distorted starting structures were relaxed again at a k-point where that band lies 0.12 eV higher. None gave a settled structure with those electrons localised in the gap. A DX centre isn't ruled out."], "on_the_method": {"known_error": "This sort of defect wasn't checked systematically, but donors' levels deeper than 0.1 eV were 0.3 eV from measured ones on average, and anion vacancies' 0.5 eV."}}, "run_times": {"this_property": ["Our DFT code, r²SCAN single point (8 atoms, 75 k-points): 9 s on 4 vCPUs (Intel Xeon).", "Our DFT code, HSE06 single point with band energies (8 atoms, 5×5×5 k-mesh, bands at 4 k-points): 45 s on 16 vCPUs (AMD EPYC).", "Our DFT code, r²SCAN single point with band energies (8 atoms, 147 k-points, bands at 4 k-points): 10 s on 4 vCPUs (Intel Xeon).", "Our DFT code, r²SCAN DFPT Γ-point phonons, permittivity and Born charges with their ground state (8 atoms, 147 k-points, further k-points of its own for the field's response): 55 s on 16 vCPUs (Intel Xeon).", "pydefect, finite-size charge corrections, 10 runs: 2 to 3 s each on 4 vCPUs (AMD EPYC), summing to 22 s.", "Its runs, timed or not, include those on the perfect crystal, and the semilocal search for the defect's structures."]}}